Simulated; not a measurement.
{"material": "amorphous SiO₂/largely crystalline HfO₂ with an oxide layer of P", "family": "dipole layers between amorphous silica and largely crystalline hafnia", "design": {"dopant": "P", "codopant": null, "share": 50}, "added_cations_1e14_per_cm2": {"P": 7.26}, "method": "Learned potentials made this structure. NEP89 quenched the two films, and PET-MAD relaxed them, and then, with every mass set to 25 u, melted the middle of the stack at 5000 K, held it at 3200 K for 4.5 ps, cooled it to 1400 K in 9 ps and then to 100 K, and relaxed it. r²SCAN at 500 eV (PAW, Γ point, dipole correction) then relaxed it for up to 12 steps, towards 0.12 eV/Å. Atoms tagged 0 stayed where the potentials put them, and those tagged 2 moved as one body. The undoped stacks' and crystalline oxides' values were calculated beforehand in the DFT code, with the same PAW files. A threshold shift is the vacuum step of a blank, which is the same stack with a layer of HfO₂, less this stack's. In trials with P alone, no chain of bonds joined the silica to the hafnia in 3 of 16 cells. The shift of such a cell is that of two separate faces with the oxide between them, and not of a bonded gate stack.", "check_against_measurements": "This method missed its check: for six elements, differences between mean shifts were 0.32 V off, where 0.25 was allowed and predicting no change gives 0.44. That supports a large change's direction, and not its size. The other quantities are unchecked. No measured shift was compared for P.", "limits": "There is no silicon channel, gate metal or fixed charge, and the layer was put at the interface by hand. The potentials have no explicit long-range electrostatics. PET-MAD's energies favour large dipoles more than r²SCAN's do, so it probably exaggerates differences between layers. The slab's free faces can set its gap. The melt's height is fixed by an assumed volume for each oxide, which the added thickness mostly repeats.", "note": "This is one small glass. Its step scatters from glass to glass by 0.6 to 1.2 V, depending on the layer, so only the mean of many is a prediction. A state's shares are as the DFT code divides it among the atoms, and another division would give other shares.", "zero_of_the_shifts": "The blank only adds HfO₂ to HfO₂, which should shift nothing, yet its vacuum step lies 0.26 ± 0.05 V from that of the stack with no layer, for an unknown cause. So the zero of these shifts is unsure by about that much, and those from the blank were mostly more negative than the measured ones.", "threshold_shift_of_all_cells_V": {"mean": -0.386, "standard_error": 0.126, "cells": 123, "mean_from_the_stack_with_no_layer": -0.117}, "r2SCAN": {"vacuum_step_hafnia_less_silica_eV": -0.771, "slab_gap_eV": 4.492, "highest_filled_state_shares": {"Si": 0.0, "O": 0.95, "Hf": 0.05, "P": 0.0}, "lowest_empty_state_shares": {"Si": 0.0, "O": 0.39, "Hf": 0.61, "P": 0.0}, "threshold_shift_V": -1.321, "largest_force_left_eV_per_angstrom": 0.085, "dopants": {"P": {"effective_coordination_number": 3.82, "oxygen_bond_angstrom": 1.536, "share_of_its_oxygens_on_Si": 0.15, "share_of_its_oxygens_on_Hf": 0.46}}, "Si_O_Si_bridges": 46, "oxygens_on_one_Si": 4, "O_O_bonds": 0}, "structure_from_the_learned_potentials": {"cell_angstrom": [10.5, 10.5, 30.0], "elements": "Si O Si Si Si O O O O Si O O Si O O O O O Si O O Si O O Si Si O Si O Si O O O O Si O O Si O Si O O O Si Si O Si Si Si O Si O O O Si O O O O O O O O Si O O O O O Si O O O Hf Hf Hf Hf Hf Hf O Hf O Hf O O O O O Hf Hf O O O O Hf O O O Hf O O O O O Hf O O O O Hf Hf Hf Hf O O O O O O O O Hf O Hf O O O Hf O O O O Hf O O O O Hf O Hf O O Hf O O O O O O O O P P O O O O P O O P O O P O P P O P O O O", "tags": "1111011000111011111000110010011000100100011110010011110001100100001101111212212111112121222112222111121212112122121122111121122111221122222212221111111111111111111111111111", "positions_angstrom": [[8.594, 9.324, 11.687], [8.175, 0.393, 11.79], [6.056, 7.841, 11.63], [2.401, 7.485, 9.392], [8.864, 7.868, 6.268], [9.91, 2.428, 11.767], [1.786, 6.53, 10.54], [5.533, 2.681, 6.605], [7.373, 4.471, 5.965], [2.384, 2.802, 8.821], [2.272, 9.611, 12.479], [9.452, 4.307, 10.178], [4.756, 5.985, 13.344], [10.433, 10.126, 8.496], [4.533, 0.034, 10.794], [8.768, 1.436, 9.601], [8.756, 8.607, 10.203], [3.082, 1.578, 9.56], [7.788, 7.612, 9.321], [9.747, 3.645, 5.316], [7.304, 3.575, 8.409], [9.928, 2.061, 5.696], [5.892, 6.349, 12.251], [10.044, 9.191, 12.404], [4.35, 5.27, 8.725], [6.373, 3.944, 7.116], [2.786, 8.891, 10.054], [0.784, 9.171, 7.484], [3.167, 4.187, 8.606], [1.789, 6.029, 12.092], [0.922, 4.652, 12.023], [6.188, 0.344, 5.586], [8.029, 0.079, 7.432], [1.421, 7.861, 8.169], [0.175, 3.642, 10.979], [2.064, 2.247, 7.358], [4.922, 0.519, 7.939], [5.825, 3.347, 10.749], [10.311, 8.581, 6.347], [8.949, 4.845, 6.098], [3.718, 6.763, 8.805], [1.174, 7.232, 13.01], [7.333, 8.54, 12.354], [8.501, 4.635, 8.947], [4.555, 0.967, 9.465], [1.906, 10.106, 6.801], [2.13, 1.106, 6.224], [8.508, 1.844, 11.148], [5.07, 1.144, 6.439], [5.334, 5.141, 7.457], [3.504, 9.424, 11.396], [4.585, 8.417, 12.049], [5.597, 2.133, 9.735], [7.844, 6.009, 9.482], [7.746, 10.481, 5.826], [3.649, 1.097, 5.641], [9.071, 6.394, 5.593], [5.256, 4.718, 10.033], [4.864, 3.175, 12.083], [9.815, 1.931, 7.326], [0.899, 1.515, 5.226], [9.234, 2.923, 15.27], [9.45, 4.824, 7.655], [9.256, 0.728, 8.264], [8.181, 7.773, 7.753], [7.981, 8.925, 5.386], [3.287, 5.768, 12.683], [7.35, 3.015, 11.262], [8.751, 1.072, 5.109], [0.953, 8.84, 13.11], [6.312, 7.92, 10.008], [1.158, 3.119, 9.818], [6.765, 8.659, 18.85], [7.02, 8.941, 24.462], [5.168, 7.468, 19.15], [8.77, 6.357, 23.363], [5.267, 1.106, 23.36], [3.413, 5.143, 20.803], [5.267, 6.355, 23.364], [8.796, 8.908, 20.754], [7.141, 5.001, 20.682], [3.722, 8.943, 18.674], [8.796, 2.053, 19.631], [5.576, 0.188, 17.231], [1.766, 10.236, 24.831], [7.277, 3.144, 20.354], [0.022, 4.949, 22.884], [1.699, 5.968, 21.306], [0.019, 8.944, 24.463], [1.767, 6.356, 23.367], [0.015, 10.198, 22.879], [1.85, 0.888, 21.254], [10.46, 3.322, 20.257], [3.516, 10.193, 22.876], [0.018, 3.692, 24.465], [7.019, 2.218, 23.073], [1.766, 2.542, 24.888], [5.326, 5.932, 21.024], [7.311, 9.723, 17.209], [3.1, 0.886, 18.97], [8.73, 6.054, 21.292], [8.769, 7.793, 24.89], [8.024, 0.873, 16.087], [5.267, 10.234, 24.833], [7.041, 9.896, 20.618], [0.019, 7.474, 23.072], [4.368, 3.507, 16.589], [7.682, 0.481, 18.953], [8.766, 10.235, 24.837], [3.637, 10.172, 20.634], [8.769, 1.106, 23.362], [3.518, 8.942, 24.461], [10.465, 9.925, 20.802], [1.768, 7.796, 24.891], [5.268, 0.718, 21.149], [4.955, 7.142, 17.069], [7.02, 10.192, 22.877], [3.517, 7.468, 23.075], [5.166, 8.704, 20.794], [0.056, 0.804, 19.35], [1.603, 8.876, 20.198], [3.703, 10.478, 17.213], [0.018, 2.226, 23.07], [1.642, 2.172, 19.603], [0.384, 6.613, 19.122], [7.019, 7.468, 23.074], [8.765, 4.984, 24.834], [1.875, 7.675, 18.539], [8.751, 0.912, 21.287], [1.553, 3.779, 18.07], [5.268, 2.542, 24.887], [3.514, 4.941, 22.881], [10.421, 5.32, 20.524], [3.031, 3.356, 20.372], [7.016, 4.942, 22.879], [3.517, 2.219, 23.073], [5.266, 4.983, 24.837], [3.517, 3.69, 24.464], [8.77, 2.543, 24.89], [1.765, 1.108, 23.359], [3.344, 6.441, 19.255], [5.268, 7.793, 24.887], [7.018, 3.69, 24.462], [1.768, 4.985, 24.844], [9.356, 2.376, 17.636], [4.738, 7.05, 14.563], [0.757, 9.319, 14.693], [7.92, 4.598, 16.716], [9.42, 9.204, 16.537], [8.35, 6.993, 17.38], [1.926, 6.083, 16.94], [9.228, 1.715, 16.3], [0.243, 9.738, 16.107], [10.376, 4.799, 16.488], [6.558, 5.73, 18.718], [8.927, 5.28, 14.422], [0.057, 0.861, 15.977], [7.944, 5.704, 17.929], [1.382, 9.407, 17.095], [2.02, 3.875, 15.627], [9.086, 4.492, 15.622], [6.213, 2.232, 14.075], [6.408, 8.605, 15.688], [1.417, 4.677, 16.869], [3.89, 9.003, 15.768], [5.152, 3.114, 13.63], [5.022, 7.964, 15.793], [8.756, 4.967, 19.03], [3.334, 2.9, 15.758], [2.822, 1.51, 16.137], [3.683, 2.765, 14.194], [5.299, 4.618, 14.038]]}, "structure_after_r2SCAN": {"cell_angstrom": [10.5, 10.5, 30.0], "elements": "Si O Si Si Si O O O O Si O O Si O O O O O Si O O Si O O Si Si O Si O Si O O O O Si O O Si O Si O O O Si Si O Si Si Si O Si O O O Si O O O O O O O O Si O O O O O Si O O O Hf Hf Hf Hf Hf Hf O Hf O Hf O O O O O Hf Hf O O O O Hf O O O Hf O O O O O Hf O O O O Hf Hf Hf Hf O O O O O O O O Hf O Hf O O O Hf O O O O Hf O O O O Hf O Hf O O Hf O O O O O O O O P P O O O O P O O P O O P O P P O P O O O", "tags": "1111011000111011111000110010011000100100011110010011110001100100001101111212212111112121222112222111121212112122121122111121122111221122222212221111111111111111111111111111", "positions_angstrom": [[8.618, 9.266, 11.667], [8.197, 0.332, 11.797], [6.082, 7.772, 11.608], [2.382, 7.448, 9.381], [8.864, 7.868, 6.268], [9.912, 2.362, 11.753], [1.72, 6.429, 10.438], [5.533, 2.681, 6.605], [7.373, 4.471, 5.965], [2.384, 2.802, 8.821], [2.304, 9.566, 12.481], [9.439, 4.26, 10.173], [4.755, 5.786, 13.174], [10.433, 10.126, 8.496], [4.531, -0.011, 10.766], [8.75, 1.407, 9.602], [8.76, 8.592, 10.17], [3.119, 1.61, 9.578], [7.79, 7.594, 9.309], [9.747, 3.645, 5.316], [7.304, 3.575, 8.409], [9.928, 2.061, 5.696], [5.928, 6.255, 12.164], [10.093, 9.104, 12.319], [4.35, 5.27, 8.725], [6.373, 3.944, 7.116], [2.77, 8.824, 10.092], [0.784, 9.171, 7.484], [3.167, 4.187, 8.606], [1.801, 5.923, 11.984], [0.907, 4.574, 12.003], [6.188, 0.344, 5.586], [8.029, 0.079, 7.432], [1.421, 7.861, 8.169], [0.155, 3.577, 10.963], [2.064, 2.247, 7.358], [4.922, 0.519, 7.939], [5.849, 3.29, 10.692], [10.311, 8.581, 6.347], [8.949, 4.845, 6.098], [3.718, 6.763, 8.805], [1.261, 7.141, 12.914], [7.365, 8.461, 12.329], [8.506, 4.622, 8.946], [4.566, 0.95, 9.462], [1.906, 10.106, 6.801], [2.13, 1.106, 6.224], [8.501, 1.79, 11.156], [5.07, 1.144, 6.439], [5.334, 5.141, 7.457], [3.532, 9.373, 11.398], [4.622, 8.363, 12.025], [5.663, 2.074, 9.679], [7.862, 5.997, 9.486], [7.746, 10.481, 5.826], [3.649, 1.097, 5.641], [9.071, 6.394, 5.593], [5.265, 4.67, 10.008], [4.832, 3.017, 11.962], [9.815, 1.931, 7.326], [0.899, 1.515, 5.226], [9.202, 2.636, 15.037], [9.45, 4.824, 7.655], [9.256, 0.728, 8.264], [8.181, 7.773, 7.753], [7.981, 8.925, 5.386], [3.323, 5.586, 12.441], [7.353, 2.97, 11.263], [8.751, 1.072, 5.109], [0.992, 8.736, 13.033], [6.314, 7.896, 9.983], [1.132, 3.077, 9.79], [6.662, 8.342, 18.572], [6.954, 8.502, 24.206], [5.116, 7.098, 18.921], [8.704, 5.918, 23.107], [5.201, 0.666, 23.104], [3.357, 4.75, 20.551], [5.202, 5.916, 23.108], [8.73, 8.518, 20.462], [7.083, 4.612, 20.432], [3.681, 8.616, 18.461], [8.733, 1.694, 19.406], [5.497, -0.066, 16.986], [1.7, 9.797, 24.576], [7.217, 2.764, 20.132], [-0.043, 4.51, 22.628], [1.639, 5.547, 21.054], [-0.047, 8.505, 24.207], [1.702, 5.916, 23.112], [-0.051, 9.759, 22.623], [1.757, 0.511, 21.001], [10.385, 2.921, 20.035], [3.45, 9.754, 22.62], [-0.047, 3.253, 24.209], [6.954, 1.779, 22.817], [1.7, 2.103, 24.632], [5.269, 5.526, 20.776], [7.231, 9.464, 16.987], [3.04, 0.542, 18.772], [8.676, 5.651, 21.036], [8.704, 7.354, 24.634], [7.96, 0.601, 15.824], [5.202, 9.795, 24.577], [6.973, 9.514, 20.368], [-0.046, 7.035, 22.817], [4.254, 3.264, 16.461], [7.612, 0.141, 18.707], [8.7, 9.796, 24.581], [3.567, 9.775, 20.396], [8.704, 0.667, 23.106], [3.453, 8.502, 24.205], [10.391, 9.542, 20.544], [1.702, 7.356, 24.635], [5.202, 0.321, 20.893], [4.861, 6.804, 16.857], [6.954, 9.752, 22.621], [3.452, 7.029, 22.819], [5.119, 8.304, 20.573], [-0.024, 0.419, 19.072], [1.562, 8.51, 20.0], [3.635, 10.193, 17.021], [-0.048, 1.787, 22.814], [1.555, 1.789, 19.376], [0.332, 6.276, 18.908], [6.953, 7.029, 22.818], [8.699, 4.545, 24.578], [1.825, 7.327, 18.331], [8.692, 0.507, 21.031], [1.384, 3.495, 17.843], [5.202, 2.103, 24.631], [3.449, 4.502, 22.625], [10.363, 4.931, 20.264], [2.957, 2.984, 20.086], [6.95, 4.503, 22.623], [3.452, 1.78, 22.817], [5.2, 4.544, 24.581], [3.451, 3.251, 24.208], [8.704, 2.104, 24.634], [1.7, 0.668, 23.103], [3.285, 6.1, 19.041], [5.203, 7.354, 24.632], [6.953, 3.251, 24.206], [1.702, 4.546, 24.588], [9.224, 2.118, 17.423], [4.597, 6.818, 14.382], [0.75, 9.11, 14.609], [7.856, 4.316, 16.44], [9.344, 8.953, 16.349], [8.364, 6.666, 17.188], [1.861, 5.787, 16.712], [9.145, 1.454, 16.086], [0.18, 9.502, 15.998], [10.305, 4.564, 16.18], [6.531, 5.403, 18.471], [8.824, 4.953, 14.119], [-0.001, 0.612, 15.851], [7.92, 5.376, 17.695], [1.292, 9.148, 16.994], [1.939, 3.577, 15.415], [9.013, 4.211, 15.343], [6.195, 2.038, 13.93], [6.307, 8.308, 15.501], [1.317, 4.393, 16.637], [3.784, 8.708, 15.616], [5.129, 2.923, 13.504], [4.922, 7.68, 15.624], [8.715, 4.581, 18.767], [3.263, 2.639, 15.594], [2.769, 1.235, 15.93], [3.668, 2.547, 14.04], [5.285, 4.428, 13.896]]}, "run_times": ["melt and quench of 2 cells with the learned potential PET-MAD, 64 runs (172 atoms): 2,562 to 6,478 s each on 4 vCPUs (AMD EPYC, Intel Xeon).", "r²SCAN relaxation, 127 runs (172 atoms): 106 to 929 s each on 16 vCPUs (AMD EPYC, Intel Xeon).", "HSE06 single point, 4 runs (172 atoms): 365 to 768 s each on 16 vCPUs (AMD EPYC, Intel Xeon)."]}